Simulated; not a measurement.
{"property": "adsorption energy", "adsorbate": "PH3", "adsorbate_name": "phosphine", "adsorbate_formula": "H3P", "surface": "bare ZrN(100)", "series": ["Adsorption of the hydrides of Si, P, S and Cl on bare ZrN(100), changing the element", "Adsorption of PH3 on the bare (100) faces of cubic nitrides and carbides, changing the compound"], "definition": "The energy of the slab with one adsorbate, less those of the relaxed clean slab and the free adsorbate, so that a negative one means binding. It has no zero-point, thermal or spin–orbit term.", "method": "Plane-wave PAW DFT, with a dipole correction and Gaussian smearing of 0.2 eV, extrapolated to none. r²SCAN+rVV10 relaxed the slabs at a cutoff of 570 eV with a shifted 2×2 mesh, and their energies are single points with a Γ-centred 3×3 mesh. rev-vdW-DF2, vdW-DF2 and RPBE each relaxed the lowest structure and its references again, with no search of its own (so a looser form may be lower in it) and with the slab scaled to its own lattice, at 510 eV (570 for vdW-DF2). The free adsorbate is in a box, at Γ with 0.01 eV of smearing. The DFT code's cutoffs are the middle of a smooth edge, and its single points have its search for lower electronic states. The slab's runs have no spin.", "slab": "The slab was cut from the bulk crystal, with 4 atomic layers. The lowest 2 are held at the bulk's places. Its cell has 52 Zr and 52 N, and one adsorbate on one side, which is 0.73 per nm².", "search": "The learned potential PET-MAD with D3 and another learned potential proposed poses from 208 starts and 48 further moves. DFT took a few steps in 10 trials, and went on to relax 4. The search was for the whole molecule, and didn't look for its reactions, whose products may lie much lower. Starts were put in contact, so a barrier may lie between the gas and a structure here.", "known_errors": "Against 5 measured energies of small molecules on RuO₂, IrO₂ and TiN, r²SCAN+rVV10 failed our check. It missed them by 0.47 eV on average (41% of their mean), mostly binding too strongly. The other methods' errors in the energies were 31% in rev-vdW-DF2, 17% in vdW-DF2 and 36% in RPBE. None of those adsorbates had P. Against the RPA on its own structures, on Cu, Ru, Mo and TiN, r²SCAN+rVV10 bound molecules more strongly by 0.42 eV on average (44%, in 38 cases), and atoms and radicals by 0.45 eV (12%, in 17). rev-vdW-DF2 did so by 21% and 13%. In 70 random cases, two searches that were at least as thorough as this one differed by over 0.05 eV in five (by up to 1.2 eV, or about 50%), and in a sixth only one of them found a minimum with the molecule whole. So a lower structure is missed in a few per cent or more. In 25 cases, 1.3 to 2 times the area moved the energy by 0.02 eV on average (1%), and 0.19 at most. On ten metallic faces two more held layers moved CO's and O's energies by 0.06 eV on average (2%), and by 0.13 at most.", "doubts": ["Some of these results are doubtful; see the notes after them."], "adsorption_energy_eV": {"r²SCAN+rVV10": -0.77, "rev-vdW-DF2": -0.7, "vdW-DF2": -0.6, "RPBE": -0.26}, "agreement": "The 4 functionals agree on the sign. They span 0.51 eV, or 66% of r²SCAN+rVV10's value.", "log10_of_the_desorption_rate_per_s": {"about": "Only an estimate, which takes the binding energy for the barrier. Its prefactor of 1e15 per second is assumed, and could be off by two or three powers of ten. Each 0.1 eV of error in the energy is about another, and r²SCAN+rVV10 mostly binds too strongly, so the true rate is probably higher, and may lie outside the range. A reaction may come first.", "150 °C": {"r²SCAN+rVV10": 6, "range_over_the_functionals": [6, 12]}, "300 °C": {"r²SCAN+rVV10": 8, "range_over_the_functionals": [8, 13]}}, "in_r²SCAN+rVV10": {"geometry": {"about": "A bond here is a distance within 0.4 Å of the sum of two covalent radii, or 0.3 Å with H.", "binding": "Its P is bonded to 1 Zr of the surface.", "bonds_to_the_surface": {"adsorbate P (which had bonds to 3 H) to surface Zr (which had 5 N among its neighbours)": {"ang": [2.79], "bond_index_ICOBI": [0.39]}}, "height_of_its_lowest_P_over_the_outermost_N_and_Zr_ang": 2.78, "its_most_changed_bonds_free_and_adsorbed_ang": {"P–H": [[1.419, 1.418], [1.419, 1.418], [1.419, 1.419]]}, "angles_free_and_adsorbed_deg": {"at its bonded P": [[92.8, 92.8, 92.8], [95.7, 95.8, 96.1]]}, "largest_move_in_the_slab_but_for_H_ang": {"Zr": 0.06}, "shortest_distance_to_its_periodic_images_ang": 9.6}, "parts_of_the_energy_eV": {"straining_the_slab": 0.05, "straining_the_adsorbate": 0.02, "joining_the_two_in_those_shapes": -0.84}, "rVV10's_term_within_the_whole_eV": -0.19, "bader_charges_e": {"net_on_the_adsorbate's_atoms": -0.08, "at_its_closest_bonds_before_and_after": {"adsorbate P (which had bonds to 3 H)": [1.52, 1.46], "surface Zr (which had 5 N among its neighbours)": [1.99, 1.97]}}, "dipole_of_the_free_adsorbate_debye": 0.64, "work_function_clean_and_covered_eV": [2.3, 2.15], "d_band_centre_of_the_clean_site_from_the_fermi_level_eV": {"Zr": 1.4}, "vibrations": {"about": "Harmonic and unscaled. The slab is fixed but for atoms bonded to the adsorbate (unless 6.5 or more times as heavy as their partner), so some modes are partly the slab's. The zero-point change is with all of it fixed. The adsorbed list has only modes with over 12% of their kinetic energy on the adsorbate. Modes against the surface are rough, and those under 100 cm⁻¹ aren't listed.", "free_per_cm": [2404, 2403, 2392, 1132, 1132, 1000], "adsorbed_per_cm": [2372, 2371, 2369, 1097, 1089, 978, 342, 339, 226, 153], "change_of_zero_point_energy_on_adsorption_eV": 0.05}, "other_relaxed_structures": [{"binding": "Its P is near enough to the surface's Zr for a long or partial bond.", "closest_bonds": ["adsorbate P (which had bonds to 3 H) to surface Zr (which had 5 N among its neighbours), 3.30 Å"], "energy_from_the_same_zero_eV": -0.42}], "structure": {"about": "In Å, from the slab's nearest atom, with z along the outward normal.", "cell_ang": [[11.67, 0.0, 0.0], [0.0, 11.67, 0.0], [0.0, 0.0, 24.0]], "adsorbate": ["P 0.12 -0.06 2.79", "H 0.01 -1.29 3.48", "H 1.30 0.38 3.44", "H -0.77 0.66 3.62"], "nearest_atoms_of_the_slab": ["Zr 0.00 0.00 0.00", "N 2.26 0.46 0.07", "N 0.44 -2.26 0.07", "N -0.46 2.26 0.07", "N -2.27 -0.45 0.08", "Zr 2.69 -1.79 -0.05", "Zr -1.80 -2.69 -0.06", "Zr 1.79 2.70 -0.06", "Zr -2.70 1.80 -0.06", "Zr 4.48 0.90 -0.06"]}}, "as_the_other_functionals_relaxed_it": {"rev-vdW-DF2": {"lattice_longer_by_percent": 0.0, "bond_from_its_P_to_Zr_ang": 2.79}, "vdW-DF2": {"lattice_longer_by_percent": 2.4, "bond_from_its_P_to_Zr_ang": 2.89}, "RPBE": {"lattice_longer_by_percent": 0.9, "bond_from_its_P_to_Zr_ang": 2.88}}, "orbital_levels_from_the_vacuum_eV": {"about": "An empty level within 1.2 eV of the vacuum is left out.", "r²SCAN+rVV10": {"free_adsorbate": {"highest_filled": -6.95}}}, "notes_on_the_results": {"doubts": ["In r²SCAN+rVV10, the DFT code gave the warning density_in_vacuum for the slab with the adsorbate.", "In rev-vdW-DF2, the DFT code gave the warning density_in_vacuum for the slab with the adsorbate.", "In vdW-DF2, the DFT code gave the warning density_in_vacuum for the slab with the adsorbate.", "In RPBE, the DFT code gave the warning density_in_vacuum for the slab with the adsorbate."]}, "runs_below": "They are those on the slab with its adsorbate, and any that ran out of memory. The references' had like inputs, and are left out with their warnings. The first steps were stopped after six on purpose, which the DFT code can call a failure.", "run_times": ["relaxations with a learned potential, and not DFT (108 atoms): 17 s on one shared H100.", "search for poses with the learned potential PET-MAD-S 1.6.0 and D3 (108 atoms): 923 s on 16 vCPUs (AMD EPYC).", "r²SCAN+rVV10 first steps from several poses in the DFT code, 3 runs (108 atoms): 522 to 1,727 s each on 8 vCPUs (Intel Xeon).", "r²SCAN+rVV10 relaxation, 3 runs (108 atoms): 261 to 441 s each on 8 vCPUs (AMD EPYC, Intel Xeon).", "r²SCAN+rVV10 forces at displaced structures, for vibrations, in the DFT code (108 atoms): 4,181 s on 8 vCPUs (Intel Xeon).", "r²SCAN+rVV10 single point, 3 runs (108 atoms): 216 to 404 s each on 16 vCPUs (AMD EPYC).", "rev-vdW-DF2 relaxation (108 atoms): 195 s on 8 vCPUs (AMD EPYC).", "rev-vdW-DF2 single point (108 atoms): 67 s on 16 vCPUs (AMD EPYC).", "vdW-DF2 relaxation (108 atoms): 266 s on 8 vCPUs (AMD EPYC).", "vdW-DF2 single point (108 atoms): 288 s on 16 vCPUs (Intel Xeon).", "RPBE relaxation (108 atoms): 309 s on 8 vCPUs (AMD EPYC).", "RPBE single point (108 atoms): 132 s on 16 vCPUs (Intel Xeon)."]}